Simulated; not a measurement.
{"formula": "Ba2Ga2SiO7", "space_group": "P2_1", "property": "relaxed structure and formation energy", "method": {"name": "r²SCAN", "program": "dft", "known_error": "On oxides and halides in our tests, it missed measured formation enthalpies by 0.07 eV per atom and volumes by 1% on average. Its competing phases and elements may have used any of our builds. Put on one zero, their energies agreed within 0.13 meV per atom in nine of ten, but about one magnetic run in fifty ended in another state."}, "notes": ["A learned potential took the relaxation's first steps, and DFT finished it. No distortion of lower symmetry was looked for, except any that an order of spins or orbitals brings, so the crystal may be unstable against one.", "The hull is built from a list of measured and predicted phases of these elements, in the same method. Most of those were relaxed by a learned potential and then loosely by DFT, which in a few left the potential's cell as it was.", "A label such as Ba1 counts that element's sites, in the structure's order.", "The formation energy is relative to bcc Ba, α-Ga, diamond Si and O₂ molecules.", "Our list of phases has no other structure of this formula, so none was compared.", "The gap in r²SCAN is typically 20 to 30% too narrow, by our tests."], "values": {"formation_energy_eV_per_atom": -2.796, "energy_above_hull_meV_per_atom": 0, "cohesive_energy_eV_per_atom": 5.65, "band_gap_eV": 3.99, "gap_is_direct": false, "least_direct_gap_eV": 4.0, "density_g_per_cm3": 4.95, "volume_Å3_per_atom": 15.48, "magnetic_order": "none", "dimensions_of_bonding": 3, "is_polar": true, "nearest_neighbours_Å": {"Si–O": 1.6, "Ga–O": 1.78, "Ba–O": 2.57}, "neighbours": {"Ba1 and Ba2": "8 O at 2.57 to 3.19 Å", "Ga1 and Ga2": "4 O at 1.78 to 1.88 Å [GaO₄ tetrahedron, angles 100 to 119°]", "Si": "4 O (1 at 1.60, 1 at 1.64 and 2 at 1.66 Å) [SiO₄ tetrahedron, angles 104 to 115°]", "O1": "1 Ga at 1.78 Å and 3 Ba (1 at 2.57, 1 at 2.67 and 1 at 2.71 Å)", "O2": "1 Si at 1.60 Å and 3 Ba (1 at 2.67, 1 at 2.85 and 1 at 2.89 Å)", "O3 and O4": "2 Ga at 1.84 to 1.88 Å (116 to 118° apart) and 2 Ba at 2.72 to 3.01 Å", "O5 and O7": "1 Si at 1.64 to 1.66 Å, 1 Ga at 1.87 to 1.88 Å (Si–O–Ga 123 to 135°) and 2 Ba at 2.74 to 3.03 Å", "O6": "1 Si at 1.66 Å, 1 Ga at 1.87 Å (Si–O–Ga 125°) and 2 Ba at 2.76 and 3.19 Å"}, "shortest_distances_of_other_pairs_Å": {"Ga–Si": 3.12, "Ga–Ga": 3.15, "Ba–Ga": 3.42, "Ba–Si": 3.44, "Ba–Ba": 3.74}, "lowest_mixture_of_other_formulas": [{"formula": "BaGa4O7", "space_group": "P6_3/m", "share_of_atoms": 0.5, "formation_energy_eV_per_atom": -2.316, "structure_is_by_analogy": true}, {"formula": "Ba2SiO4", "space_group": "Pnma", "share_of_atoms": 0.292, "formation_energy_eV_per_atom": -3.263, "structure_is_from": "the Materials Project"}, {"formula": "BaSiO3", "space_group": "C2/c", "share_of_atoms": 0.208, "formation_energy_eV_per_atom": -3.243, "structure_is_from": "the Materials Project"}], "energy_above_that_mixture_meV_per_atom": -10}, "structure": {"cell": {"a": 5.602, "b": 8.142, "c": 8.146, "beta": 89.99}, "sites": [["Ba", "2a", 0.0022, 0, 0.0919], ["Ba", "2a", 0.0144, 0.6757, 0.4176], ["Ga", "2a", 0.4751, 0.4773, 0.6082], ["Ga", "2a", 0.4994, 0.3354, 0.2456], ["Si", "2a", 0.4616, 0.1953, 0.8902], ["O", "2a", 0.2064, 0.9796, 0.3869], ["O", "2a", 0.2531, 0.6953, 0.1038], ["O", "2a", 0.3129, 0.6654, 0.6808], ["O", "2a", 0.318, 0.4144, 0.4157], ["O", "2a", 0.3307, 0.2518, 0.0647], ["O", "2a", 0.3386, 0.0158, 0.8441], ["O", "2a", 0.3494, 0.3217, 0.7543]], "relaxed_in": "r²SCAN", "before_relaxation": {"source": "a guess, made by putting other elements into another crystal's structure, and relaxing or resizing it with learned potentials", "space_group": "P2_1", "cell": {"a": 5.609, "b": 8.142, "c": 8.137, "beta": 90.04}, "sites": [["Ba", "2a", 0.002, 0, 0.0912], ["Ba", "2a", 0.0135, 0.6766, 0.4174], ["Ga", "2a", 0.475, 0.479, 0.6083], ["Ga", "2a", 0.4992, 0.3367, 0.2462], ["Si", "2a", 0.462, 0.1964, 0.8908], ["O", "2a", 0.2064, 0.9809, 0.3867], ["O", "2a", 0.2532, 0.6963, 0.1028], ["O", "2a", 0.3122, 0.6673, 0.68], ["O", "2a", 0.3169, 0.4161, 0.4156], ["O", "2a", 0.331, 0.2522, 0.0654], ["O", "2a", 0.3393, 0.017, 0.8441], ["O", "2a", 0.35, 0.3234, 0.7553]]}}, "notes_on_the_results": {"notes": ["Through its 8 O, Ba1 shares a face with 1 Ba, edges with 4 Ba, 1 Ga and 2 Si, and corners with 5 Ga and 2 Si. Through its 8 O, Ba2 shares a face with 1 Ba, edges with 4 Ba, 2 Ga and 1 Si, and corners with 6 Ga and 1 Si. Through its 4 O, Ga1 shares edges with 3 Ba, and corners with 3 Ba, 2 Ga (Ga–O–Ga 116 to 118°) and 1 Si. Through its 4 O, Ga2 shares corners with 8 Ba, 2 Ga (Ga–O–Ga 116 to 118°) and 2 Si. Through its 4 O, Si shares edges with 3 Ba, and corners with 3 Ba and 3 Ga.", "The relaxed crystal is itself among the listed phases, one built by analogy with a form of Ca₂Ga₂SiO₇.", "No moments survive from a start with parallel spins.", "The band gap is indirect, from the zone-boundary point k = (0.5, 0, 0.5) to Γ. The least direct gap lies at Γ. Here k is in the reciprocal axes of the conventional cell."]}, "run_times": {"relaxation_and_ground_state": ["The learned potential PET-MAD, first guess at the structure, which DFT may not use (24 atoms): 18 s on 4 vCPUs (AMD EPYC).", "r²SCAN single point (24 atoms, 24 k-points, spin-polarised): 42 s on 4 vCPUs (AMD EPYC).", "r²SCAN single point (24 atoms, 112 k-points): 15 s on 16 vCPUs (AMD EPYC).", "r²SCAN relaxation (24 atoms, 24 k-points, 4 steps): 10 s on 16 vCPUs (AMD EPYC).", "r²SCAN single point with band energies (24 atoms, 24 k-points, bands at 71 k-points): 21 s on 16 vCPUs (AMD EPYC).", "r²SCAN single point with band energies (24 atoms, 24 k-points, bands at 15 k-points): 33 s on 4 vCPUs (AMD EPYC).", "Together these used 18 vCPU-minutes."]}}